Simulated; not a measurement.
{"formula": "PbO2", "space_group": "C2/m", "property": "Seebeck coefficient against doping and temperature", "of": {"carriers": "holes"}, "method": {"name": "Boltzmann equation at a constant relaxation time, on HSE06's bands with spin–orbit coupling", "program": "The DFT code and BoltzTraP2 26.3.1", "known_error": "In our tests on five undoped semimetals at 300 K, it had the wrong sign in two, and missed the measured coefficients by 8 to 79 μV/K, while it gave another, Fe₂VAl, a false gap of about 1 eV. In later tests with the DFT code on ScAs and WSi₂, whose bands overlap by over 1 eV, it had the right signs, and missed their small coefficients by up to 7 μV/K. In our tests on 16 doped crystals with gaps under 1 eV in r²SCAN, it missed 66 measured coefficients by 20 μV/K in the median, and nine in ten by under 70. Our tests had bands that were fitted to HSE06's levels at fewer k-points."}, "notes": ["Each mass is that of one parabolic band with as many holes and the same conductivity or Seebeck coefficient. Those are of the holes alone, and count the undoped crystal's own among them.", "The values without an axis are for grains of all orientations side by side. In so low a symmetry the axes are the conductivity's principal ones, which are found anew at each doping and temperature.", "While one sign of carrier conducts, the coefficient depends on how the relaxation time changes with energy, and not on its length. The second set of values has scattering in proportion to the density of states, which in doped crystals missed measurements by more, nearly always falling short, and sometimes had the wrong sign.", "Doping only moves the Fermi level in the static crystal's bands, which is crude at 10²¹ per cm³. Phonon drag and polarons are left out, and whether the crystal can be so doped or so heated isn't calculated."], "caution": "Some of these results are doubtful; see the notes after them.", "values": {"net_doping_per_cm3": [1e+18, 1e+19, 1e+20, 1e+21], "seebeck_coefficient_microvolt_per_K": {"300 K": [706, 508, 312, 143], "600 K": [724, 609, 412, 222], "900 K": [-337, 310, 453, 262]}, "seebeck_coefficient_with_scattering_by_density_of_states_microvolt_per_K": {"300 K": [644, 446, 248, 67], "600 K": [-680, 401, 343, 155], "900 K": [-384, -514, -98, 201]}, "seebeck_coefficient_by_axis_microvolt_per_K": {"best conducting": {"300 K": [704, 506, 310, 137], "600 K": [742, 600, 403, 211], "900 K": [-348, 378, 442, 249]}, "second": {"300 K": [706, 508, 313, 147], "600 K": [717, 616, 420, 230], "900 K": [-303, 284, 463, 273]}, "third": {"300 K": [711, 513, 318, 155], "600 K": [695, 619, 423, 232], "900 K": [-362, 221, 462, 273]}}, "conductivity_over_relaxation_time_1e18_per_ohm_m_s": {"300 K": [0.012, 0.12, 1.2, 9.9], "600 K": [0.008, 0.076, 0.75, 6.8], "900 K": [0.13, 0.077, 0.55, 5.2]}, "conductivity_over_relaxation_time_by_axis_1e18_per_ohm_m_s": {"best conducting": {"300 K": [0.019, 0.19, 1.8, 15], "600 K": [0.012, 0.11, 1.1, 9.9], "900 K": [0.14, 0.099, 0.76, 7.1]}, "second": {"300 K": [0.012, 0.12, 1.1, 9.3], "600 K": [0.0079, 0.074, 0.73, 6.7], "900 K": [0.13, 0.081, 0.56, 5.3]}, "third": {"300 K": [0.0065, 0.065, 0.64, 5.4], "600 K": [0.0047, 0.043, 0.43, 4.0], "900 K": [0.1, 0.052, 0.33, 3.1]}}, "undoped_seebeck_coefficient_microvolt_per_K": {"600 K": -535, "900 K": -356}, "undoped_seebeck_coefficient_with_scattering_by_density_of_states_microvolt_per_K": {"600 K": -572, "900 K": -352}, "undoped_seebeck_coefficient_by_axis_microvolt_per_K": {"best conducting": {"600 K": -548, "900 K": -362}, "second": {"600 K": -500, "900 K": -339}, "third": {"600 K": -560, "900 K": -369}}, "undoped_conductivity_over_relaxation_time_1e18_per_ohm_m_s": {"600 K": 0.0079, "900 K": 0.17}, "undoped_conductivity_over_relaxation_time_by_axis_1e18_per_ohm_m_s": {"best conducting": {"600 K": 0.009, "900 K": 0.2}, "second": {"600 K": 0.008, "900 K": 0.18}, "third": {"600 K": 0.0065, "900 K": 0.15}}, "undoped_carriers_of_each_sign_per_cm3": {"600 K": 5.4e+16, "900 K": 1.3e+18}, "fermi_level_below_the_valence_band_top_eV": {"300 K": [-0.15, -0.09, -0.03, 0.04], "600 K": [-0.38, -0.26, -0.14, -0.01], "900 K": [-0.57, -0.44, -0.26, -0.08]}, "conductivity_mass_in_electron_masses": {"300 K": [2.3, 2.3, 2.3, 2.8], "600 K": [3.7, 3.7, 3.7, 4.1], "900 K": [5.1, 5.1, 5.2, 5.5]}, "seebeck_mass_in_electron_masses": {"300 K": [5.2, 5.2, 5.2, 5.7], "600 K": [5.7, 5.7, 5.7, 5.8], "900 K": [5.5, 5.5, 5.4, 5.4]}, "highest_power_factor_over_relaxation_time_1e10_W_per_m_K2_s": {"300 K": 20, "600 K": 34, "900 K": 35}, "doping_at_that_power_factor_per_cm3": {"300 K": 1e+21, "600 K": 1e+21, "900 K": 1e+21}, "seebeck_coefficient_at_that_power_factor_microvolt_per_K": {"300 K": 143, "600 K": 222, "900 K": 262}, "gap_of_these_bands_eV": 0.77}, "structure": {"cell": {"a": 15.581, "b": 3.396, "c": 5.018, "beta": 95.19}, "sites": [["Pb", "2a", 0, 0, 0], ["Pb", "4i", 0.3413, 0, 0.4544], ["O", "4i", 0.0903, 0, 0.351], ["O", "4i", 0.2335, 0, 0.7183], ["O", "4i", 0.4302, 0, 0.149]], "relaxed_in": "r²SCAN", "starting_structure": "a calculated one from the Open Quantum Materials Database"}, "ground_state": {"method": "r²SCAN", "program": "dft", "energy_above_hull_meV_per_atom": 45, "magnetic_order": "none"}, "notes_on_the_results": {"notes": ["HSE06's levels were calculated at every k-point. A rough fit to them, from r²SCAN's bands, served only to choose the first of those k-points.", "The bands have a gap of 0.77 eV, against a gap of 0.09 eV in r²SCAN with spin–orbit coupling.", "Within 0.3 eV of their top, the valence bands have maxima at the zone-boundary point k = (0.5, 0.5, −0.5) (2 valleys), at the zone-boundary point k = (1, 0, 0) (one valley, 0.04 eV lower), at a point near k = (0.01, 0.47, −0.5) (2 valleys, 0.08 eV lower), at the zone-boundary point k = (0.5, 0.5, 0) (2 valleys, 0.10 eV lower) and further off at other points. Here k is in the reciprocal axes of the conventional cell. Valleys with a barrier of under 15 meV between them count as one. Where two bands cross, the interpolation can make the crossing look like a valley.", "The sums count the calculated bands' states within 1.2 eV of the band edges, with BoltzTraP2's limit on the Fermi function's argument (fd._FD_XMAX) set to 60. For the second set, our script finds the mean squared velocity at each energy in bins of 0.005 meV, on up to eight randomly shifted k-meshes.", "BoltzTraP2 interpolated the bands from 348 k-points that symmetry leaves distinct, and misses further points near the edges by about 1 meV. As a check, the sums were repeated with those further points in the interpolation, with other random shifts. That changes the given tables of Seebeck coefficients and conductivities by 1% or less, with a coefficient's size taken as at least 86 μV/K and at most 500.", "The undoped crystal's own electrons and holes change the coefficient by 10 μV/K or more up to 10¹⁸ per cm³ at 600 K and up to 10¹⁹ at 900 K, and the second set's often at heavier doping and lower temperature too. Those values, of which some even have their sign reversed, hang on the gap, and on giving electrons and holes the same relaxation time.", "The undoped values hang on the gap, and the coefficient above all on the assumption that electrons and holes have the same relaxation time. At 600 K they hold only for a perfect crystal, since a real one's defects can outnumber so few carriers. At 300 K so few carriers cross the gap that they aren't given.", "The highest power factor is sought among the dopings of 10¹⁷ to 10²¹ per cm³ that give the coefficient the carriers' own sign, and leave the Fermi level within 0.5 eV of the gap. At 300, 600 and 900 K it is still rising at one of those limits.", "The remaining notes are on the crystal's structure and ground state.", "The crystal's relaxation moved far from the starting structure.", "The crystal lies 45 meV per atom above another structure of this formula, a measured one (COD 9014175) in space group P4_2/mnm.", "In r²SCAN, a gap as narrow as this crystal's is often half the real one, or less."]}, "run_times": {"this_property": ["r²SCAN+SOC single point with band energies, 7 runs (9 atoms, 384 k-points): from 22 s (bands at 94 k-points) to 34 s (bands at 86 k-points) on 16 vCPUs (Intel Xeon), summing to 3.1 min.", "Gaussian-process model of a hybrid's correction to the bands, 4 runs: 1 to 2 s each on 4 vCPUs (AMD EPYC), summing to 7 s.", "HSE06+SOC single point with band energies, 3 runs (9 atoms, 36 k-points, light settings): from 55 s to 1.9 min (both of those: bands at 20 k-points) on 16 vCPUs (Intel Xeon), summing to 4.5 min.", "HSE06+SOC single point with band energies, 3 runs (9 atoms, 36 k-points, light settings): from 7.7 min (bands at 116 k-points) to 12 min (bands at 139 k-points) on 16 vCPUs (Intel Xeon), summing to 30 min.", "BoltzTraP2, band interpolation and Boltzmann transport, 2 runs (9 atoms, 9 bands): 43 s (348 irreducible k-points) and 63 s (388 irreducible k-points) on 4 vCPUs (AMD EPYC).", "BoltzTraP2, band interpolation and search for valleys (9 atoms, 9 bands, 348 irreducible k-points): 29 s on 4 vCPUs (AMD EPYC).", "Together these used 10 vCPU-hours."]}}